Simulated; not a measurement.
{"formula": "SiC", "space_group": "F-43m", "property": "sound speeds, the Debye temperature, and rough estimates of the thermal conductivity", "method": {"name": "Christoffel's equation for sound, starting from the crystal as relaxed in vdW-DF3-opt2", "program": "VASP 6.6.1", "run_in": "vdW-DF3-opt2", "by_quantity": ["Debye temperature, longitudinal speed of sound, transverse speed of sound: vdW-DF3-opt2, from the elastic constants"], "in_general": "The elastic constants, from strained cells in the ground state's own method, give the speeds and the Debye temperature. Cahill's model gives the conductivity of a glass, and Slack's formula a rough one for the crystal, with no scattering calculated and the anharmonicity guessed from Poisson's ratio. In our test on 51 measured crystals, with r²SCAN's elastic constants, Slack's was typically off by a factor of 2.6, either way. The ground state's own program gives the stresses. Our own scripts fit the elastic constants to them, and apply the published formulas."}, "structure": {"cell": {"a": 4.369}, "sites": [["Si", "4a", 0, 0, 0], ["C", "4c", 0.25, 0.25, 0.25]], "relaxed_in": "vdW-DF3-opt2", "starting_structure": "a measured one from the Crystallography Open Database"}, "values": {"longitudinal_sound_speed_of_a_polycrystal_in_km/s": 12.09, "shear_sound_speed_of_a_polycrystal_in_km/s": 7.68, "Debye_mean_of_the_sound_speeds_in_km/s": 8.36, "highest_sound_speed_in_any_direction_in_km/s": 13.01, "lowest_sound_speed_in_any_direction_in_km/s": 6.34, "acoustic_impedance_of_a_polycrystal_in_MRayl": 38.6, "Debye_temperature_from_the_elastic_constants_in_K": 1140, "least_lattice_thermal_conductivity_at_300_K_by_Cahill's_model_in_W/(m_K)": 1.71, "lattice_thermal_conductivity_at_300_K_by_Slack's_formula_in_W/(m_K)": 344.3}, "notes_on_the_results": {"notes": ["Sound, from the elastic constants by VASP's vdW-DF3-opt2: in a polycrystal 12.09 km/s lengthwise and 7.68 in shear, from a bulk modulus of 216 GPa, a shear modulus of 188 GPa and a density of 3.19 g/cm³. Its acoustic impedance is 38.6 MRayl.", "The three waves' speeds in km/s are 11.01, 8.73 and 8.73 along a. Over all directions they range from 6.34 to 13.01.", "Debye temperature: 1140 K, from a mean speed of 8.36 km/s, which is over the single crystal's directions and weights the slowest waves most.", "Cahill's model gives 1.71 W/(m K) at 300 K for the conductivity that its lattice would have as a glass, which is roughly the least that it could have.", "Slack's formula gives 340 W/(m K) at 300 K, for 2 atoms in the primitive cell and a Grüneisen parameter of 1.15, which is only guessed from Poisson's ratio, 0.16. No scattering of phonons was calculated."]}, "run_times": {"this_calculation": ["The learned potential PET-OMat, finite-difference Hessian to precondition DFT's relaxation, 2 runs (2 atoms): 8 to 9 s each on 4 vCPUs (AMD EPYC).", "VASP, vdW-DF3-opt2 relaxation in a fixed cell for the elastic constants, 2 runs (2 atoms, 10×10×10 k-mesh, 2 steps): 21 to 22 s each on 16 vCPUs (AMD EPYC).", "Together these used 13 vCPU-minutes."]}}